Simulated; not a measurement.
{"series": "on several surfaces: first SiH₃Me binds at X–H and loses H as H₂; and in this step NH₃ replaces the grafted group's H with NH₂, releasing H₂", "what_changes": "the surface", "about": "These values are gathered from the members' own records, and the series may have further members that aren't given here. A pair of members is compared in the methods that have both. The methods disagree on it if two put it in opposite orders, each by more than any stated margin, and it's otherwise too close to tell if one is within that margin. Signs are counted likewise. A percentage is null where the mean size is within the margin. Agreement between methods doesn't show that they're right.", "quantities": [{"quantity": "the barrier from the lowest earlier minimum on the surface to the saddle, in eV", "methods_and_checks": ["Plane-wave PAW DFT on slabs in VASP 6.6.1, with no zero-point terms. A learned potential proposed the structures, r²SCAN+rVV10 converged them, and any other method is a single point on those. This sort of step missed our check against measurements. Against 4 measured apparent activation energies, of silanes with silica's OH and of water with Al–CH₃, with zero-point terms added, r²SCAN+rVV10 was off by 0.27 eV on average (31% of their mean size), and too low in 2. On the same structures the error was 0.26 eV (30%) in HSE06-D3(BJ), 0.28 eV (33%) in rev-vdW-DF2, 0.48 eV (56%) in RPBE. Of 5 differences over 0.3 eV between those cases, r²SCAN+rVV10 had the right sign in 3, and was off by 0.45 eV (55%) on average. One reference was measured in supercritical CO₂, and one is our slope through two measured rates. No barrier of a metal precursor, or on a nitride, was checked. As a rough test of energies, one molecule's ligand exchanges in r²SCAN+rVV10 released this share of a whole cycle's measured heat, which includes the film's condensation: 72% for Al₂O₃. These checks, and any counts of repeated searches, are from calculations in our DFT code, another code. On our DFT code's structures for 81 cases, VASP's barriers and energies differed from that code's by a mean 0.016 eV in r²SCAN+rVV10 (1.4% of their mean size), by 0.009 eV or less in HSE06-D3(BJ) and RPBE (under 1%), and by 0.031 eV in rev-vdW-DF2 (3%). In the 38 quickest of 64 cases that were repeated whole, r²SCAN+rVV10's values differed by a median 0.013 eV (1%). But three of those searches ended with another path or site, and had values up to fourfold, or 1.5 eV, apart. RPBE has no dispersion term, so can put a state that dispersion binds, as it does a large adsorbed molecule, far too high. The methods' agreement is therefore also counted without it. A value “on a cluster” is a hybrid's on the slab, corrected to the named method on a cluster that is cut from it, and so isn't independent of that hybrid's."], "members": [{"member": "α-cristobalite SiO₂(101) with 4.9 single silanols per nm²", "note": "Its own record lists a doubt.", "r²SCAN+rVV10": 1.3, "CCSD(T) on a cluster": 1.57, "HSE06-D3(BJ)": 1.36, "rev-vdW-DF2": 1.3, "RPBE": 1.47, "ωB97M-V on a cluster": 1.49}, {"member": "β-Si₃N₄(0001) with 6.0 NH₂ and 6.0 NH per nm²", "r²SCAN+rVV10": 1.57, "CCSD(T) on a cluster": 1.75, "HSE06-D3(BJ)": 1.61, "rev-vdW-DF2": 1.5, "RPBE": 1.65, "ωB97M-V on a cluster": 1.69}], "agreement": {"margin": 0.03, "all methods but CCSD(T) on a cluster and RPBE and ωB97M-V on a cluster": {"on_each_member's_sign": {"agree": 2, "disagree": 0}, "on_each_pair's_order": {"agree": 1, "disagree": 0}}, "all methods": {"on_each_member's_sign": {"agree": 2, "disagree": 0}, "on_each_pair's_order": {"agree": 1, "disagree": 0}}, "HSE06-D3(BJ) against r²SCAN+rVV10": {"on_each_member's_sign": {"agree": 2, "disagree": 0}, "on_each_pair's_order": {"agree": 1, "disagree": 0}, "mean_difference": 0.05, "mean_absolute_difference_as_percent_of_the_mean_size": 3.5, "mean_absolute_difference_in_changes_between_members_as_percent_of_their_mean_size": 7.4}, "rev-vdW-DF2 against r²SCAN+rVV10": {"on_each_member's_sign": {"agree": 2, "disagree": 0}, "on_each_pair's_order": {"agree": 1, "disagree": 0}, "mean_difference": -0.035, "mean_absolute_difference_as_percent_of_the_mean_size": 2.4, "mean_absolute_difference_in_changes_between_members_as_percent_of_their_mean_size": 25.9}, "CCSD(T) on a cluster against r²SCAN+rVV10": {"on_each_member's_sign": {"agree": 2, "disagree": 0}, "on_each_pair's_order": {"agree": 1, "disagree": 0}, "mean_difference": 0.225, "mean_absolute_difference_as_percent_of_the_mean_size": 15.7, "mean_absolute_difference_in_changes_between_members_as_percent_of_their_mean_size": 33.3}, "RPBE against r²SCAN+rVV10": {"on_each_member's_sign": {"agree": 2, "disagree": 0}, "on_each_pair's_order": {"agree": 1, "disagree": 0}, "mean_difference": 0.125, "mean_absolute_difference_as_percent_of_the_mean_size": 8.7, "mean_absolute_difference_in_changes_between_members_as_percent_of_their_mean_size": 33.3}, "ωB97M-V on a cluster against r²SCAN+rVV10": {"on_each_member's_sign": {"agree": 2, "disagree": 0}, "on_each_pair's_order": {"agree": 1, "disagree": 0}, "mean_difference": 0.155, "mean_absolute_difference_as_percent_of_the_mean_size": 10.8, "mean_absolute_difference_in_changes_between_members_as_percent_of_their_mean_size": 25.9}}}, {"quantity": "the largest rise on the whole way from the reactants to the products, any desorption included, in eV", "methods_and_checks": ["Plane-wave PAW DFT on slabs in VASP 6.6.1, with no zero-point terms. A learned potential proposed the structures, r²SCAN+rVV10 converged them, and any other method is a single point on those. This sort of step missed our check against measurements. Against 4 measured apparent activation energies, of silanes with silica's OH and of water with Al–CH₃, with zero-point terms added, r²SCAN+rVV10 was off by 0.27 eV on average (31% of their mean size), and too low in 2. On the same structures the error was 0.26 eV (30%) in HSE06-D3(BJ), 0.28 eV (33%) in rev-vdW-DF2, 0.48 eV (56%) in RPBE. Of 5 differences over 0.3 eV between those cases, r²SCAN+rVV10 had the right sign in 3, and was off by 0.45 eV (55%) on average. One reference was measured in supercritical CO₂, and one is our slope through two measured rates. No barrier of a metal precursor, or on a nitride, was checked. As a rough test of energies, one molecule's ligand exchanges in r²SCAN+rVV10 released this share of a whole cycle's measured heat, which includes the film's condensation: 72% for Al₂O₃. These checks, and any counts of repeated searches, are from calculations in our DFT code, another code. On our DFT code's structures for 81 cases, VASP's barriers and energies differed from that code's by a mean 0.016 eV in r²SCAN+rVV10 (1.4% of their mean size), by 0.009 eV or less in HSE06-D3(BJ) and RPBE (under 1%), and by 0.031 eV in rev-vdW-DF2 (3%). In the 38 quickest of 64 cases that were repeated whole, r²SCAN+rVV10's values differed by a median 0.013 eV (1%). But three of those searches ended with another path or site, and had values up to fourfold, or 1.5 eV, apart. RPBE has no dispersion term, so can put a state that dispersion binds, as it does a large adsorbed molecule, far too high. The methods' agreement is therefore also counted without it. A value “on a cluster” is a hybrid's on the slab, corrected to the named method on a cluster that is cut from it, and so isn't independent of that hybrid's."], "members": [{"member": "α-cristobalite SiO₂(101) with 4.9 single silanols per nm²", "note": "Its own record lists a doubt.", "r²SCAN+rVV10": 1.3, "CCSD(T) on a cluster": 1.57, "HSE06-D3(BJ)": 1.36, "rev-vdW-DF2": 1.3, "RPBE": 1.47, "ωB97M-V on a cluster": 1.49}, {"member": "β-Si₃N₄(0001) with 6.0 NH₂ and 6.0 NH per nm²", "r²SCAN+rVV10": 1.57, "CCSD(T) on a cluster": 1.75, "HSE06-D3(BJ)": 1.61, "rev-vdW-DF2": 1.5, "RPBE": 1.75, "ωB97M-V on a cluster": 1.69}], "agreement": {"margin": 0.03, "all methods but CCSD(T) on a cluster and RPBE and ωB97M-V on a cluster": {"on_each_member's_sign": {"agree": 2, "disagree": 0}, "on_each_pair's_order": {"agree": 1, "disagree": 0}}, "all methods": {"on_each_member's_sign": {"agree": 2, "disagree": 0}, "on_each_pair's_order": {"agree": 1, "disagree": 0}}, "HSE06-D3(BJ) against r²SCAN+rVV10": {"on_each_member's_sign": {"agree": 2, "disagree": 0}, "on_each_pair's_order": {"agree": 1, "disagree": 0}, "mean_difference": 0.05, "mean_absolute_difference_as_percent_of_the_mean_size": 3.5, "mean_absolute_difference_in_changes_between_members_as_percent_of_their_mean_size": 7.4}, "rev-vdW-DF2 against r²SCAN+rVV10": {"on_each_member's_sign": {"agree": 2, "disagree": 0}, "on_each_pair's_order": {"agree": 1, "disagree": 0}, "mean_difference": -0.035, "mean_absolute_difference_as_percent_of_the_mean_size": 2.4, "mean_absolute_difference_in_changes_between_members_as_percent_of_their_mean_size": 25.9}, "CCSD(T) on a cluster against r²SCAN+rVV10": {"on_each_member's_sign": {"agree": 2, "disagree": 0}, "on_each_pair's_order": {"agree": 1, "disagree": 0}, "mean_difference": 0.225, "mean_absolute_difference_as_percent_of_the_mean_size": 15.7, "mean_absolute_difference_in_changes_between_members_as_percent_of_their_mean_size": 33.3}, "RPBE against r²SCAN+rVV10": {"on_each_member's_sign": {"agree": 2, "disagree": 0}, "on_each_pair's_order": {"agree": 1, "disagree": 0}, "mean_difference": 0.175, "mean_absolute_difference_as_percent_of_the_mean_size": 12.2, "mean_absolute_difference_in_changes_between_members_as_percent_of_their_mean_size": 3.7}, "ωB97M-V on a cluster against r²SCAN+rVV10": {"on_each_member's_sign": {"agree": 2, "disagree": 0}, "on_each_pair's_order": {"agree": 1, "disagree": 0}, "mean_difference": 0.155, "mean_absolute_difference_as_percent_of_the_mean_size": 10.8, "mean_absolute_difference_in_changes_between_members_as_percent_of_their_mean_size": 25.9}}}, {"quantity": "the saddle's energy from the gas, in eV", "methods_and_checks": ["Plane-wave PAW DFT on slabs in VASP 6.6.1, with no zero-point terms. A learned potential proposed the structures, r²SCAN+rVV10 converged them, and any other method is a single point on those. This sort of step missed our check against measurements. Against 4 measured apparent activation energies, of silanes with silica's OH and of water with Al–CH₃, with zero-point terms added, r²SCAN+rVV10 was off by 0.27 eV on average (31% of their mean size), and too low in 2. On the same structures the error was 0.26 eV (30%) in HSE06-D3(BJ), 0.28 eV (33%) in rev-vdW-DF2, 0.48 eV (56%) in RPBE. Of 5 differences over 0.3 eV between those cases, r²SCAN+rVV10 had the right sign in 3, and was off by 0.45 eV (55%) on average. One reference was measured in supercritical CO₂, and one is our slope through two measured rates. No barrier of a metal precursor, or on a nitride, was checked. As a rough test of energies, one molecule's ligand exchanges in r²SCAN+rVV10 released this share of a whole cycle's measured heat, which includes the film's condensation: 72% for Al₂O₃. These checks, and any counts of repeated searches, are from calculations in our DFT code, another code. On our DFT code's structures for 81 cases, VASP's barriers and energies differed from that code's by a mean 0.016 eV in r²SCAN+rVV10 (1.4% of their mean size), by 0.009 eV or less in HSE06-D3(BJ) and RPBE (under 1%), and by 0.031 eV in rev-vdW-DF2 (3%). In the 38 quickest of 64 cases that were repeated whole, r²SCAN+rVV10's values differed by a median 0.013 eV (1%). But three of those searches ended with another path or site, and had values up to fourfold, or 1.5 eV, apart. RPBE has no dispersion term, so can put a state that dispersion binds, as it does a large adsorbed molecule, far too high. The methods' agreement is therefore also counted without it. A value “on a cluster” is a hybrid's on the slab, corrected to the named method on a cluster that is cut from it, and so isn't independent of that hybrid's."], "members": [{"member": "α-cristobalite SiO₂(101) with 4.9 single silanols per nm²", "note": "Its own record lists a doubt.", "r²SCAN+rVV10": 0.53, "CCSD(T) on a cluster": 0.9, "HSE06-D3(BJ)": 0.61, "rev-vdW-DF2": 0.56, "RPBE": 1.09, "ωB97M-V on a cluster": 0.8}, {"member": "β-Si₃N₄(0001) with 6.0 NH₂ and 6.0 NH per nm²", "r²SCAN+rVV10": 1.25, "CCSD(T) on a cluster": 1.46, "HSE06-D3(BJ)": 1.3, "rev-vdW-DF2": 1.24, "RPBE": 1.75, "ωB97M-V on a cluster": 1.39}], "agreement": {"margin": 0.03, "all methods but CCSD(T) on a cluster and RPBE and ωB97M-V on a cluster": {"on_each_member's_sign": {"agree": 2, "disagree": 0}, "on_each_pair's_order": {"agree": 1, "disagree": 0}}, "all methods": {"on_each_member's_sign": {"agree": 2, "disagree": 0}, "on_each_pair's_order": {"agree": 1, "disagree": 0}}, "HSE06-D3(BJ) against r²SCAN+rVV10": {"on_each_member's_sign": {"agree": 2, "disagree": 0}, "on_each_pair's_order": {"agree": 1, "disagree": 0}, "mean_difference": 0.065, "mean_absolute_difference_as_percent_of_the_mean_size": 7.3, "mean_absolute_difference_in_changes_between_members_as_percent_of_their_mean_size": 4.2}, "rev-vdW-DF2 against r²SCAN+rVV10": {"on_each_member's_sign": {"agree": 2, "disagree": 0}, "on_each_pair's_order": {"agree": 1, "disagree": 0}, "mean_difference": 0.01, "mean_absolute_difference_as_percent_of_the_mean_size": 2.2, "mean_absolute_difference_in_changes_between_members_as_percent_of_their_mean_size": 5.6}, "CCSD(T) on a cluster against r²SCAN+rVV10": {"on_each_member's_sign": {"agree": 2, "disagree": 0}, "on_each_pair's_order": {"agree": 1, "disagree": 0}, "mean_difference": 0.29, "mean_absolute_difference_as_percent_of_the_mean_size": 32.6, "mean_absolute_difference_in_changes_between_members_as_percent_of_their_mean_size": 22.2}, "RPBE against r²SCAN+rVV10": {"on_each_member's_sign": {"agree": 2, "disagree": 0}, "on_each_pair's_order": {"agree": 1, "disagree": 0}, "mean_difference": 0.53, "mean_absolute_difference_as_percent_of_the_mean_size": 59.6, "mean_absolute_difference_in_changes_between_members_as_percent_of_their_mean_size": 8.3}, "ωB97M-V on a cluster against r²SCAN+rVV10": {"on_each_member's_sign": {"agree": 2, "disagree": 0}, "on_each_pair's_order": {"agree": 1, "disagree": 0}, "mean_difference": 0.205, "mean_absolute_difference_as_percent_of_the_mean_size": 23.0, "mean_absolute_difference_in_changes_between_members_as_percent_of_their_mean_size": 18.1}}}, {"quantity": "the adsorption energy, in eV", "methods_and_checks": ["Plane-wave PAW DFT on slabs in VASP 6.6.1, with no zero-point terms. A learned potential proposed the structures, r²SCAN+rVV10 converged them, and any other method is a single point on those. This sort of step missed our check against measurements. Against 4 measured apparent activation energies, of silanes with silica's OH and of water with Al–CH₃, with zero-point terms added, r²SCAN+rVV10 was off by 0.27 eV on average (31% of their mean size), and too low in 2. On the same structures the error was 0.26 eV (30%) in HSE06-D3(BJ), 0.28 eV (33%) in rev-vdW-DF2, 0.48 eV (56%) in RPBE. Of 5 differences over 0.3 eV between those cases, r²SCAN+rVV10 had the right sign in 3, and was off by 0.45 eV (55%) on average. One reference was measured in supercritical CO₂, and one is our slope through two measured rates. No barrier of a metal precursor, or on a nitride, was checked. As a rough test of energies, one molecule's ligand exchanges in r²SCAN+rVV10 released this share of a whole cycle's measured heat, which includes the film's condensation: 72% for Al₂O₃. These checks, and any counts of repeated searches, are from calculations in our DFT code, another code. On our DFT code's structures for 81 cases, VASP's barriers and energies differed from that code's by a mean 0.016 eV in r²SCAN+rVV10 (1.4% of their mean size), by 0.009 eV or less in HSE06-D3(BJ) and RPBE (under 1%), and by 0.031 eV in rev-vdW-DF2 (3%). In the 38 quickest of 64 cases that were repeated whole, r²SCAN+rVV10's values differed by a median 0.013 eV (1%). But three of those searches ended with another path or site, and had values up to fourfold, or 1.5 eV, apart. RPBE has no dispersion term, so can put a state that dispersion binds, as it does a large adsorbed molecule, far too high. The methods' agreement is therefore also counted without it. A value “on a cluster” is a hybrid's on the slab, corrected to the named method on a cluster that is cut from it, and so isn't independent of that hybrid's."], "members": [{"member": "α-cristobalite SiO₂(101) with 4.9 single silanols per nm²", "note": "Its own record lists a doubt.", "r²SCAN+rVV10": -0.77, "CCSD(T) on a cluster": -0.67, "HSE06-D3(BJ)": -0.75, "rev-vdW-DF2": -0.75, "RPBE": -0.38, "ωB97M-V on a cluster": -0.69}, {"member": "β-Si₃N₄(0001) with 6.0 NH₂ and 6.0 NH per nm²", "r²SCAN+rVV10": -0.32, "CCSD(T) on a cluster": -0.29, "HSE06-D3(BJ)": -0.3, "rev-vdW-DF2": -0.26, "RPBE": 0.1, "ωB97M-V on a cluster": -0.29}], "agreement": {"margin": 0.03, "all methods but CCSD(T) on a cluster and RPBE and ωB97M-V on a cluster": {"on_each_member's_sign": {"agree": 2, "disagree": 0}, "on_each_pair's_order": {"agree": 1, "disagree": 0}}, "all methods": {"on_each_member's_sign": {"agree": 1, "disagree": 1}, "on_each_pair's_order": {"agree": 1, "disagree": 0}}, "HSE06-D3(BJ) against r²SCAN+rVV10": {"on_each_member's_sign": {"agree": 2, "disagree": 0}, "on_each_pair's_order": {"agree": 1, "disagree": 0}, "mean_difference": 0.02, "mean_absolute_difference_as_percent_of_the_mean_size": 3.7, "mean_absolute_difference_in_changes_between_members_as_percent_of_their_mean_size": 0.0}, "rev-vdW-DF2 against r²SCAN+rVV10": {"on_each_member's_sign": {"agree": 2, "disagree": 0}, "on_each_pair's_order": {"agree": 1, "disagree": 0}, "mean_difference": 0.04, "mean_absolute_difference_as_percent_of_the_mean_size": 7.3, "mean_absolute_difference_in_changes_between_members_as_percent_of_their_mean_size": 8.9}, "CCSD(T) on a cluster against r²SCAN+rVV10": {"on_each_member's_sign": {"agree": 2, "disagree": 0}, "on_each_pair's_order": {"agree": 1, "disagree": 0}, "mean_difference": 0.065, "mean_absolute_difference_as_percent_of_the_mean_size": 11.9, "mean_absolute_difference_in_changes_between_members_as_percent_of_their_mean_size": 15.6}, "RPBE against r²SCAN+rVV10": {"on_each_member's_sign": {"agree": 1, "disagree": 1}, "on_each_pair's_order": {"agree": 1, "disagree": 0}, "mean_difference": 0.405, "mean_absolute_difference_as_percent_of_the_mean_size": 74.3, "mean_absolute_difference_in_changes_between_members_as_percent_of_their_mean_size": 6.7}, "ωB97M-V on a cluster against r²SCAN+rVV10": {"on_each_member's_sign": {"agree": 2, "disagree": 0}, "on_each_pair's_order": {"agree": 1, "disagree": 0}, "mean_difference": 0.055, "mean_absolute_difference_as_percent_of_the_mean_size": 10.1, "mean_absolute_difference_in_changes_between_members_as_percent_of_their_mean_size": 11.1}}}, {"quantity": "the reaction energy, in eV", "methods_and_checks": ["Plane-wave PAW DFT on slabs in VASP 6.6.1, with no zero-point terms. A learned potential proposed the structures, r²SCAN+rVV10 converged them, and any other method is a single point on those. This sort of step missed our check against measurements. Against 4 measured apparent activation energies, of silanes with silica's OH and of water with Al–CH₃, with zero-point terms added, r²SCAN+rVV10 was off by 0.27 eV on average (31% of their mean size), and too low in 2. On the same structures the error was 0.26 eV (30%) in HSE06-D3(BJ), 0.28 eV (33%) in rev-vdW-DF2, 0.48 eV (56%) in RPBE. Of 5 differences over 0.3 eV between those cases, r²SCAN+rVV10 had the right sign in 3, and was off by 0.45 eV (55%) on average. One reference was measured in supercritical CO₂, and one is our slope through two measured rates. No barrier of a metal precursor, or on a nitride, was checked. As a rough test of energies, one molecule's ligand exchanges in r²SCAN+rVV10 released this share of a whole cycle's measured heat, which includes the film's condensation: 72% for Al₂O₃. These checks, and any counts of repeated searches, are from calculations in our DFT code, another code. On our DFT code's structures for 81 cases, VASP's barriers and energies differed from that code's by a mean 0.016 eV in r²SCAN+rVV10 (1.4% of their mean size), by 0.009 eV or less in HSE06-D3(BJ) and RPBE (under 1%), and by 0.031 eV in rev-vdW-DF2 (3%). In the 38 quickest of 64 cases that were repeated whole, r²SCAN+rVV10's values differed by a median 0.013 eV (1%). But three of those searches ended with another path or site, and had values up to fourfold, or 1.5 eV, apart. RPBE has no dispersion term, so can put a state that dispersion binds, as it does a large adsorbed molecule, far too high. The methods' agreement is therefore also counted without it. A value “on a cluster” is a hybrid's on the slab, corrected to the named method on a cluster that is cut from it, and so isn't independent of that hybrid's."], "members": [{"member": "α-cristobalite SiO₂(101) with 4.9 single silanols per nm²", "note": "Its own record lists a doubt.", "r²SCAN+rVV10": -0.96, "CCSD(T) on a cluster": -0.84, "HSE06-D3(BJ)": -0.84, "rev-vdW-DF2": -0.91, "RPBE": -0.6, "ωB97M-V on a cluster": -0.86}, {"member": "β-Si₃N₄(0001) with 6.0 NH₂ and 6.0 NH per nm²", "r²SCAN+rVV10": -0.55, "HSE06-D3(BJ)": -0.46, "rev-vdW-DF2": -0.52, "RPBE": -0.25}], "agreement": {"margin": 0.03, "all methods but CCSD(T) on a cluster and RPBE and ωB97M-V on a cluster": {"on_each_member's_sign": {"agree": 2, "disagree": 0}, "on_each_pair's_order": {"agree": 1, "disagree": 0}}, "all methods": {"on_each_member's_sign": {"agree": 2, "disagree": 0}, "on_each_pair's_order": {"agree": 1, "disagree": 0}}, "HSE06-D3(BJ) against r²SCAN+rVV10": {"on_each_member's_sign": {"agree": 2, "disagree": 0}, "on_each_pair's_order": {"agree": 1, "disagree": 0}, "mean_difference": 0.105, "mean_absolute_difference_as_percent_of_the_mean_size": 13.9, "mean_absolute_difference_in_changes_between_members_as_percent_of_their_mean_size": 7.3}, "rev-vdW-DF2 against r²SCAN+rVV10": {"on_each_member's_sign": {"agree": 2, "disagree": 0}, "on_each_pair's_order": {"agree": 1, "disagree": 0}, "mean_difference": 0.04, "mean_absolute_difference_as_percent_of_the_mean_size": 5.3, "mean_absolute_difference_in_changes_between_members_as_percent_of_their_mean_size": 4.9}, "RPBE against r²SCAN+rVV10": {"on_each_member's_sign": {"agree": 2, "disagree": 0}, "on_each_pair's_order": {"agree": 1, "disagree": 0}, "mean_difference": 0.33, "mean_absolute_difference_as_percent_of_the_mean_size": 43.7, "mean_absolute_difference_in_changes_between_members_as_percent_of_their_mean_size": 14.6}}}]}